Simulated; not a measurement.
{"material": "amorphous Ge₂₉Si₁₈Se₅₃", "nominal_atomic_percent": {"Ge": 29.0, "Se": 53.0, "Si": 18.0}, "how_its_cells_were_made": "A learned potential (a NEP) cooled 6 melts of about 100 atoms (starting temperature 1200 K) at 0.7 K/ps, under 0.3 GPa, and another, PET-MAD, annealed them. VASP, in r²SCAN+rVV10 without spin, then relaxed each glass's atoms and volume at 0 K. The melts were cooled under a load, which was chosen to bring six trial glasses near their measured densities. So fast a quench leaves more disorder than a real glass has, and the composition may really crystallise or unmix.", "cell": "Number 5 of 6. One cell's values scatter about the glass's.", "atoms_in_the_cell": {"Ge": 29, "Se": 53, "Si": 18}, "structure": {"method": "A learned potential's quench, last relaxed in r²SCAN+rVV10 by our DFT code.", "cubic_cell_side_angstrom": 14.106, "positions_angstrom": {"Ge": [[5.09, 3.23, 5.13], [1.93, 13.92, 0.82], [2.23, 5.97, 13.48], [3.17, 13.93, 2.91], [2.37, 13.74, 6.94], [11.82, 12.35, 8.94], [13.93, 10.16, 10.54], [5.88, 3.56, 0.3], [0.04, 4.54, 2.59], [5.14, 12.49, 2.46], [0.97, 2.72, 4.04], [13.85, 2.28, 6.14], [13.82, 5.3, 13.17], [9.71, 12.32, 2.71], [3.39, 2.17, 3.61], [6.89, 13.48, 5.43], [10.38, 9.97, 11.04], [0.14, 12.12, 0.73], [5.27, 7.03, 11.39], [4.76, 5.62, 13.29], [4.77, 12.73, 6.57], [3.77, 12.67, 13.64], [3.28, 8.26, 10.57], [7.32, 12.08, 3.53], [9.63, 3.79, 0.95], [2.11, 2.1, 13.86], [11.81, 3.65, 6.6], [5.44, 5.77, 4.62], [7.95, 8.18, 12.82]], "Se": [[7.9, 9.72, 6.66], [12.49, 13.79, 13.97], [11.66, 4.64, 2.82], [14.07, 3.27, 0.54], [1.77, 11.49, 8.04], [8.42, 5.63, 13.62], [3.51, 3.33, 1.46], [0.07, 3.94, 11.17], [12.37, 10.19, 12.68], [4.1, 10.83, 1.2], [11.88, 9.81, 9.01], [13.12, 7.87, 1.26], [7.21, 0.81, 9.52], [6.07, 6.18, 7.02], [6.39, 8.48, 3.3], [6.65, 11.97, 11.88], [11.51, 3.08, 8.9], [3.52, 4.76, 9.5], [9.75, 7.98, 2.02], [7.73, 5.26, 3.64], [13.08, 11.74, 3.01], [2.6, 5.11, 6.11], [3.6, 13.98, 10.28], [13.51, 6.33, 8.34], [3.28, 10.54, 11.43], [11.02, 6.27, 10.89], [0.61, 7.74, 4.63], [11.32, 9.47, 5.35], [9.77, 6.64, 7.32], [10.02, 0.75, 2.79], [10.24, 12.58, 11.0], [8.34, 3.82, 10.4], [13.07, 14.08, 6.24], [1.95, 12.68, 4.63], [13.71, 1.17, 2.85], [9.07, 13.75, 6.4], [3.07, 8.25, 8.17], [5.57, 11.58, 8.67], [7.35, 7.67, 10.49], [1.4, 7.59, 11.8], [5.69, 0.04, 0.68], [5.51, 8.02, 13.69], [6.84, 1.54, 4.26], [4.51, 10.58, 5.48], [0.89, 2.45, 8.25], [8.9, 11.81, 0.36], [8.68, 1.06, 13.01], [9.64, 3.32, 5.66], [2.67, 7.24, 1.52], [11.09, 3.36, 13.13], [13.78, 12.78, 10.6], [4.55, 2.08, 7.18], [5.22, 2.47, 12.21]], "Si": [[13.89, 13.46, 4.16], [11.64, 6.96, 2.73], [12.44, 7.53, 4.87], [3.93, 6.18, 7.74], [9.18, 1.29, 4.8], [0.69, 6.91, 2.47], [9.71, 4.73, 11.98], [6.64, 10.2, 4.78], [7.47, 13.3, 13.58], [5.81, 13.32, 10.25], [3.34, 11.8, 9.58], [7.31, 2.07, 11.45], [8.35, 7.41, 3.75], [9.39, 8.27, 5.73], [2.84, 3.49, 7.72], [12.58, 4.86, 9.87], [11.92, 6.07, 6.7], [12.19, 12.46, 12.24]]}}, "density": {"method": "The volume that VASP's r²SCAN+rVV10 gave after the learned potential's quench.", "known_error": "It was about 4% under the measured density in 32 chalcogenide glasses and films.", "g_per_cm3": 4.02}, "thermal_conductivity": {"method": "Calculated by the harmonic theory of Allen and Feldman, in r²SCAN+rVV10 without spin, by our plane-wave PAW DFT code. That relaxed the cell's atoms again at its volume, to 0.003 eV/Å, and found its force constants by perturbation theory, at 300 eV and Γ. They were interpolated to 4×4×4 wavevectors, with the long-ranged forces of the Born charges. A mode's diffusivity sums its couplings to the others by the heat flux, and we gave that sum's delta function a Gaussian's standard deviation of 0.48 meV, which is four spacings of the lower half of the modes. The modes have Bose–Einstein statistics, and the structure is frozen at every temperature. Anharmonicity, the long free paths of sound waves, any electrons' heat and a film's interfaces are left out.", "known_error": "It usually reads low, and it failed its check on changes. For about 35 chalcogenide glasses and films at room temperature, it gave a median of about 0.75 of the measured value, and 0.6 to 1.15 for eight in ten. Most bulk selenides read about 0.7, as did Ge₂Sb₂Te₅, the best-measured film, while one laboratory's films and two Te-rich glasses mostly read high. It followed the changes among bulk Ge–Ga–Se glasses, but among like tellurides it did worse than assuming none. Other temperatures are unchecked, and many such glasses soften or crystallise below 600 K.", "at_300_k_w_per_m_k": 0.156, "along_x_y_and_z_at_300_k_w_per_m_k": [0.169, 0.14, 0.16], "by_temperature_w_per_m_k": {"100 K": 0.135, "150 K": 0.146, "200 K": 0.152, "250 K": 0.155, "300 K": 0.156, "400 K": 0.158, "500 K": 0.159, "600 K": 0.16}}, "dielectric_response": {"method": "Perturbation theory in r²SCAN+rVV10 by our DFT code, on one shifted k-point, with the ions' part from the harmonic modes at Γ. One soft mode can dominate that part in a cell.", "known_error": "These weren't checked against measurements, and defect levels in a quenched cell's gap can inflate them. In 99 chalcogenide cells the electronic constant was a median 6% above that of a method in VASP, and the static one 9%. In this cell, the program warned that the k-points may be too few for this response.", "electronic_dielectric_constant": 7.68, "static_dielectric_constant": 11.4, "mean_born_charges_e": {"Ge": 1.4, "Se": -1.51, "Si": 2.19}}, "run_times": ["r²SCAN+rVV10 relaxation, perturbation theory with a field and Allen–Feldman sums in our DFT code (100 atoms): 845 s on 16 vCPUs (AMD EPYC)."]}